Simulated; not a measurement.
{"material": "amorphous C₄₂B₃₃H₂₅ at 2.004 g/cm³", "nominal_atomic_percent": {"B": 33.0, "C": 42.0, "H": 25.0}, "how_its_cells_were_made": "Learned potentials (NEPs) cooled 6 melts of about 121 atoms (starting temperature 3400 to 4000 K) at 7.5 to 560 K/ps, at the stated density. Of several coolings of each, the amorphous one of lowest energy was annealed by the learned potential PET-MAD. The amorphous ones were 6 from NEP89. VASP, in r²SCAN+rVV10 without spin, then relaxed each glass's atoms at 0 K. Springs hindered gas molecules from forming while it was hot. The density is an input. So fast a quench leaves far more dangling bonds than a real film has, and the composition may really crystallise or unmix.", "cell": "Number 3 of 6. One cell's values scatter about the glass's.", "atoms_in_the_cell": {"B": 40, "C": 50, "H": 30}, "structure": {"method": "A learned potential's quench, last relaxed in r²SCAN+rVV10 by our DFT code.", "cubic_cell_side_angstrom": 9.586, "positions_angstrom": {"B": [[7.08, 4.03, 5.52], [0.11, 8.0, 1.34], [9.04, 7.25, 2.8], [0.96, 6.58, 2.52], [3.95, 1.66, 5.24], [4.58, 9.06, 6.18], [5.48, 5.09, 3.41], [2.79, 4.69, 3.16], [6.57, 9.22, 8.42], [0.37, 6.76, 6.67], [0.37, 4.08, 2.35], [2.23, 9.22, 5.1], [8.3, 4.76, 4.26], [4.73, 3.13, 3.12], [7.36, 3.53, 2.05], [0.1, 0.78, 3.0], [7.87, 1.94, 9.14], [0.45, 2.75, 9.38], [0.45, 4.18, 8.4], [1.6, 8.31, 0.27], [0.18, 6.17, 4.07], [6.62, 1.8, 0.86], [2.53, 3.39, 1.29], [8.65, 7.32, 8.57], [4.71, 8.87, 9.02], [9.4, 2.78, 3.66], [8.25, 7.69, 5.35], [7.27, 6.58, 6.47], [2.27, 2.02, 3.39], [7.76, 6.42, 4.35], [7.91, 0.39, 1.88], [0.38, 0.66, 0.23], [4.11, 5.16, 0.58], [8.55, 5.01, 8.52], [9.19, 4.73, 6.95], [2.48, 3.93, 8.29], [6.29, 1.25, 3.75], [6.32, 7.06, 0.08], [6.38, 7.63, 7.45], [1.5, 6.84, 8.96]], "C": [[8.04, 9.05, 4.64], [1.94, 7.57, 1.74], [2.49, 6.96, 0.47], [0.09, 1.32, 5.76], [5.83, 3.97, 2.27], [1.68, 6.49, 7.45], [2.87, 0.9, 4.32], [3.04, 0.89, 0.45], [3.89, 6.66, 0.16], [6.15, 2.84, 5.38], [5.28, 8.67, 7.58], [9.51, 2.77, 5.22], [9.32, 0.02, 1.6], [6.64, 1.12, 8.87], [4.01, 5.65, 3.57], [7.44, 3.18, 0.51], [3.12, 4.12, 0.11], [1.88, 0.21, 9.47], [4.94, 7.71, 0.48], [1.56, 4.94, 7.4], [7.84, 7.83, 3.54], [5.53, 8.84, 4.91], [5.47, 4.88, 1.28], [0.96, 2.96, 1.32], [3.2, 3.17, 2.78], [6.77, 1.13, 2.29], [4.29, 0.73, 9.51], [9.38, 0.22, 4.54], [5.34, 1.69, 9.35], [7.23, 4.46, 9.26], [1.26, 5.15, 3.09], [8.58, 6.18, 7.36], [6.62, 5.58, 0.61], [7.27, 7.89, 8.79], [3.18, 8.31, 5.92], [2.94, 2.72, 7.42], [9.22, 0.83, 7.19], [9.3, 1.5, 8.67], [2.88, 6.91, 6.54], [3.33, 2.81, 6.14], [6.62, 5.32, 4.41], [0.23, 7.59, 9.41], [0.22, 7.36, 5.25], [5.22, 2.37, 4.41], [0.85, 8.67, 4.68], [6.75, 0.19, 4.82], [8.66, 3.95, 5.72], [0.85, 2.13, 2.68], [8.52, 3.88, 2.98], [6.34, 5.4, 5.89]], "H": [[0.95, 3.17, 5.32], [1.17, 1.25, 5.84], [6.85, 0.65, 5.8], [6.19, 2.22, 6.28], [2.69, 6.26, 5.68], [2.0, 0.18, 8.37], [4.42, 0.85, 6.2], [1.7, 4.54, 6.39], [6.91, 8.03, 3.03], [3.82, 6.54, 6.95], [3.91, 6.54, 8.65], [0.17, 9.46, 7.3], [3.12, 1.76, 7.89], [8.17, 0.55, 7.12], [3.39, 7.98, 4.86], [0.04, 5.11, 9.3], [5.04, 2.7, 9.08], [4.9, 8.02, 1.53], [7.41, 5.73, 1.38], [3.24, 3.79, 5.65], [6.52, 4.25, 8.44], [5.83, 7.79, 4.93], [3.49, 0.4, 3.54], [2.6, 8.23, 2.3], [3.93, 6.62, 3.05], [1.16, 8.41, 3.66], [4.94, 8.91, 3.98], [3.89, 5.93, 4.62], [5.28, 5.34, 6.15], [2.94, 1.49, 1.34]]}}, "density": {"method": "It's an input.", "g_per_cm3": 2.0}, "pressure": {"method": "The static pressure at that density, in r²SCAN+rVV10 by our DFT code.", "known_error": "It was within 1.5 GPa of VASP's in 19 films. It depends on the quench, and isn't a prediction of a deposited film's stress.", "gpa": 1.4}, "thermal_conductivity": {"method": "Calculated by the harmonic theory of Allen and Feldman, in r²SCAN+rVV10 without spin, by our plane-wave PAW DFT code. That relaxed the cell's atoms again at its volume, to 0.003 eV/Å, and found its force constants by perturbation theory, at 500 eV and the k-point (¼, ¼, ¼). They were interpolated to 4×4×4 wavevectors. The long-ranged forces of the Born charges are left out in this cell, where the filled and empty levels at that k-point, which may be a defect's, lie within 0.5 eV, and the levels there are smeared by 0.05 eV. A mode's diffusivity sums its couplings to the others by the heat flux, and we gave that sum's delta function a Gaussian's standard deviation of 2.3 meV, which is four spacings of the lower half of the modes. The modes have Bose–Einstein statistics, and the structure is frozen at every temperature. Anharmonicity, the long free paths of sound waves, any electrons' heat and a film's interfaces are left out.", "known_error": "It failed its check, and can read far too low. For 17 films of silicon nitride, silicon and carbon at room temperature, it gave a median 0.7 of the measured value, and 0.4 to 1.0 for eight in ten. It told them apart no better than one constant does. Hydrogenated silicon came out at a third of the measured value, and a bulk diamond-like carbon at under a tenth. Three carbon films read 0.8 to 1.5 at room temperature, and 0.4 to 0.9 at 100 K.", "cautions": ["Some of these results are doubtful; see the notes after them."], "at_300_k_w_per_m_k": 1.38, "along_x_y_and_z_at_300_k_w_per_m_k": [1.56, 1.3, 1.28], "by_temperature_w_per_m_k": {"100 K": 0.414, "150 K": 0.715, "200 K": 0.983, "250 K": 1.2, "300 K": 1.38, "400 K": 1.63, "500 K": 1.79, "600 K": 1.89}, "notes_on_the_results": {"cautions": ["In this cell, halving or doubling the Gaussian changes the value at 100 K by 18%."]}}, "run_times": ["r²SCAN+rVV10 relaxation, perturbation theory and Allen–Feldman sums in our DFT code (120 atoms): 421 s on 16 vCPUs (AMD EPYC)."]}